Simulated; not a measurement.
{"formula": "Sr5Mg3", "space_group": "P4/mmm", "property": "electric field gradients and quadrupole couplings", "method": {"name": "r²SCAN", "program": "dft", "known_error": "In our tests on 74 crystals, 83 quadrupole couplings of various elements lay typically 10% from the measured ones, and within 25% four times in five, though small ones can be far off."}, "notes": ["The gradients are for atoms at rest. Vzz is the tensor's principal value of largest size. A coupling is the size of eQVzz/h, for the isotope's tabulated quadrupole moment Q (Stone, IAEA, INDC(NDS)-0833, 2021). A site's number counts its element's sites in the structure's order."], "caution": "Some of these results are doubtful; see the notes after them.", "values": {"sites": {"Sr1": {"Vzz_1e21_V_per_m2": 0.68, "asymmetry": 0.0, "isotope": "87Sr", "quadrupole_coupling_size_MHz": 5.02, "highest_NQR_line_MHz": 0.837}, "Sr2": {"Vzz_1e21_V_per_m2": -0.12, "asymmetry": 0.0, "isotope": "87Sr", "quadrupole_coupling_size_MHz": 0.851, "highest_NQR_line_MHz": 0.142}, "Sr3": {"Vzz_1e21_V_per_m2": -0.18, "asymmetry": 0.0, "isotope": "87Sr", "quadrupole_coupling_size_MHz": 1.35, "highest_NQR_line_MHz": 0.225}, "Mg1": {"Vzz_1e21_V_per_m2": 0.14, "asymmetry": 0.0, "Vzz_axis": "along c", "isotope": "25Mg", "quadrupole_coupling_size_MHz": 0.657, "highest_NQR_line_MHz": 0.197}, "Mg2": {"Vzz_1e21_V_per_m2": 0.11, "asymmetry": 0.0, "Vzz_axis": "along c", "isotope": "25Mg", "quadrupole_coupling_size_MHz": 0.529, "highest_NQR_line_MHz": 0.159}}}, "structure": {"cell": {"a": 4.213, "c": 18.856}, "sites": [["Sr", "1a", 0, 0, 0], ["Sr", "2g", 0, 0, 0.2205], ["Sr", "2h", 0.5, 0.5, 0.3898], ["Mg", "1b", 0, 0, 0.5], ["Mg", "2h", 0.5, 0.5, 0.1105]], "relaxed_in": "r²SCAN", "starting_structure": "a calculated one from the Alexandria database"}, "ground_state": {"method": "r²SCAN", "program": "dft", "energy_above_hull_meV_per_atom": 31, "magnetic_order": "none"}, "notes_on_the_results": {"notes": ["At Mg2, a coarser mesh of k-points changes the gradient by 7%.", "At Sr1, Sr2 and Sr3, a coarser mesh of k-points may change the gradient by up to a quarter, or by 0.04 × 10²¹ V/m² where it is small."]}, "run_times": {"this_property": ["r²SCAN single point with electric field gradients (8 atoms, 1,176 k-points): 9 s on 16 vCPUs (AMD EPYC).", "r²SCAN single point with electric field gradients (8 atoms, 576 k-points): 17 s on 4 vCPUs (AMD EPYC).", "Together these used 3.5 vCPU-minutes."]}}